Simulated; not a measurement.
{"formula": "Tb7FeI12", "space_group": "R-3", "property": "surface energy and band edges", "of": {"face": "(1 0 -1 0)", "termination": "I, with I at 1.05 Å, I at 1.80 Å, Tb at 2.09 Å, I at 2.46 Å, Tb at 2.75 Å, I at 3.15 Å, I at 3.54 Å, Tb at 3.63 Å and TbFe at 4.21 Å beneath it as cut"}, "method": {"name": "r²SCAN+rVV10 on a slab", "program": "our DFT code", "known_error": "We haven't tested such a face's values against measurement."}, "notes": ["The slab was started in the crystal's magnetic order, and no other was tried at the face.", "The surface stress is rough: in our test on one face of a metal, it went from 0.8 to 1.9 N/m with the mesh and the thickness.", "The moments are sizes, for each element's outermost atoms, however deep those lie. Each is within a sphere whose radius is about 0.4 of its atom's shortest bond, so a change in that bond at the face changes the value by that alone.", "The cut isn't flat, but goes round some atoms.", "The cut breaks 4.9 Tb–I (3.33 to 3.40 Å) bonds per nm², for the two new faces together.", "The slab's atoms weren't shaken in DFT, so any distortion that orders the orbitals at the face may have been missed. In our tests with a U on six faces whose ions have a choice of orbitals, shaking lowered two surface energies, by 12 and 23%.", "Spin–orbit coupling is left out, which can narrow the gap, and move a band edge by tenths of an eV if that has I character.", "The remaining notes are on the crystal's structure and ground state.", "Tb is calculated as trivalent, with its 4f electrons held in the core, so their moment and levels are left out. Its PAW file is pslibrary's, regenerated with an added f projector that was set by agreement with VASP.", "Without a U, the gap in r²SCAN+rVV10 of a compound with moments on an open d shell can be several times too narrow.", "r²SCAN+rVV10 can choose the wrong magnetic order, or give one to a crystal that really has none."], "caution": "Some of these results are doubtful; see the notes after them.", "values": {"surface_energy_J_per_m2": 0.25, "ionisation_energy_eV": null, "electron_affinity_eV": null, "highest_filled_level_of_the_slab_below_the_vacuum_eV": 4.01, "tensile_surface_stress_averaged_over_directions_N_per_m": -0.1, "outer_atoms_move_out_from_slab_middle_A": {"I": -0.06}, "moment_within_spheres_of_topmost_atoms_μB": {"Fe": 0.56}, "their_moment_within_spheres_in_the_crystal_μB": {"Fe": 0.64}}, "structure": {"cell": {"a": 15.364, "c": 10.686}, "sites": [["Tb", "3a", 0, 0, 0], ["Tb", "18f", 0.0435, 0.1569, 0.3632], ["Fe", "3b", 0, 0, 0.5], ["I", "18f", 0.0168, 0.5872, 0.1616], ["I", "18f", 0.0509, 0.1815, 0.838]], "relaxed_in": "r²SCAN+rVV10", "starting_structure": "a calculated one from the Materials Project", "slab": {"atoms": 120, "thickness_A": 13.3, "surface_cell": {"a": 18.77, "b": 18.65, "gamma": 69.7}}}, "ground_state": {"method": "r²SCAN+rVV10", "program": "our DFT code", "energy_above_hull_meV_per_atom": 0, "magnetic_order_without_4f_moments": "ferrimagnetic", "kind_of_order_is_decided_in_this_method": false}, "notes_on_the_results": {"notes": ["Those differ slightly, which adds to the error of any difference between the runs, and can by itself fail a check.", "A thicker slab gave no result, so no band edges are given, and its other values are from one thin slab alone. A run needed more time or memory than it was given.", "The slab is bare and stoichiometric. A learned potential (PET-OMat) chose its cut and starting positions, from which r²SCAN+rVV10 relaxed it. A reconstruction may have been missed.", "The remaining notes are on the crystal's structure and ground state.", "The magnetic order is undecided, since the lowest states are too close to rank with confidence.", "The gap depends on the order: in r²SCAN+rVV10 and on the same k-points, another state, with opposed spins and no net moment, has a gap that is 0.07 eV wider.", "A distortion to a lower symmetry strains the crystal by up to 0.5% and shifts atoms by up to 0.07 Å, which is averaged out in the structure that is given."]}, "run_times": {"this_property": ["The learned potential PET-OMat, first guess at the structure, which DFT may not use (40 atoms): 11 s on 4 vCPUs (Intel Xeon).", "The learned potential PET-OMat, screening and relaxations of candidate slabs, 5 runs: from 9 s (at most 96 atoms) to 7.2 min (at most 134 atoms, 5 faces) on 16 vCPUs (AMD EPYC), summing to 17 min.", "Our DFT code, r²SCAN+rVV10 relaxation in a fixed cell, 2 runs (80 atoms, 6 k-points, spin-polarised, cell with vacuum, 6 steps): 5.3 to 6.0 min each on 16 vCPUs (AMD EPYC).", "Our DFT code, r²SCAN+rVV10 relaxation in a fixed cell, 4 runs (spin-polarised, cell with vacuum): from 8.2 min (120 atoms, 6 k-points, 5 steps) to 40 min (200 atoms, 4 k-points, 7 steps) on 32 vCPUs, summing to 83 min.", "Our DFT code, r²SCAN+rVV10 single point, 7 runs (spin-polarised): from 91 s (40 atoms, 32 k-points) to 8.3 min (40 atoms, 150 k-points) on 16 vCPUs (AMD EPYC), summing to 28 min.", "Our DFT code, r²SCAN+rVV10 single point, 3 runs (120 atoms, spin-polarised, cell with vacuum): from 12 min (4 k-points) to 43 min (15 k-points) on 32 vCPUs, summing to 81 min.", "Our DFT code, r²SCAN+rVV10 single point with band energies, 3 runs (spin-polarised): from 33 s (20 atoms, 18 k-points, bands at 1 k-point) to 11 min (120 atoms, 6 k-points, bands at 10 k-points, cell with vacuum) on 16 vCPUs (AMD EPYC), summing to 13 min.", "Our DFT code, HSE06 single point with band energies, 3 runs (20 atoms, 12 k-points, spin-polarised): from 17 min (bands at 7 k-points) to 30 min (bands at 15 k-points) on 32 vCPUs, summing to 76 min.", "Our DFT code, PBEsol+U single point, 6 runs (20 atoms, 8 k-points, spin-polarised): 76 s to 3.4 min each on 4 vCPUs (AMD EPYC), summing to 11 min.", "Our DFT code, PBEsol+U single point (20 atoms, 8 k-points, spin-polarised): 4.5 min on 16 vCPUs (AMD EPYC).", "Our DFT code, PBEsol+U search for the lowest filling of the orbitals (20 atoms, 8 k-points, spin-polarised, light settings): 5.5 min on 4 vCPUs (AMD EPYC).", "Our DFT code, HSE06 single point (20 atoms, 12 k-points, spin-polarised): 15 min on 32 vCPUs (AMD EPYC).", "Our DFT code, HSE06 single point, out of memory (80 atoms, 2 k-points, spin-polarised, cell with vacuum): 15 s on 16 vCPUs (Intel Xeon).", "Our DFT code, r²SCAN+rVV10 single point, out of memory (200 atoms, 4 k-points, spin-polarised, cell with vacuum): 17 s on 16 vCPUs (Intel Xeon).", "Our DFT code, r²SCAN+rVV10 single point, out of memory (80 atoms, 6 k-points, spin-polarised, cell with vacuum): 2 s on 32 vCPUs (Intel Xeon).", "Our DFT code, r²SCAN+rVV10 relaxation in a fixed cell, with its SCF unconverged (80 atoms, 4 k-points, spin-polarised, cell with vacuum): 75 min on 32 vCPUs (Intel Xeon).", "Our DFT code, r²SCAN+rVV10 relaxation in a fixed cell, out of memory (80 atoms, 4 k-points, spin-polarised, cell with vacuum): 5 s on 32 vCPUs (Intel Xeon).", "Our DFT code, r²SCAN+rVV10 relaxation in a fixed cell (80 atoms, 4 k-points, spin-polarised, cell with vacuum, 14 steps): 7.6 h on 32 vCPUs (Intel Xeon).", "Our DFT code, r²SCAN+rVV10 single point, with its SCF unconverged, 2 runs (80 atoms, 6 k-points, spin-polarised, cell with vacuum): 3.3 to 7.2 h each on 32 vCPUs (Intel Xeon).", "Together these used 776 vCPU-hours.", "These runs were for 3 cuts of its faces together."]}}